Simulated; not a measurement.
{"formula": "Ra2Ca(BO3)2", "space_group": "C2/m", "property": "electric field gradients and quadrupole couplings", "method": {"name": "r²SCAN", "program": "dft", "known_error": "In our tests on 74 crystals, 83 quadrupole couplings of various elements lay typically 10% from the measured ones, and within 25% four times in five, though small ones can be far off."}, "notes": ["The gradients are for atoms at rest. Vzz is the tensor's principal value of largest size. A coupling is the size of eQVzz/h, for the isotope's tabulated quadrupole moment Q (Stone, IAEA, INDC(NDS)-0833, 2021). A site's number counts its element's sites in the structure's order.", "We haven't compared a gradient at Ra with measurement, so the known error doesn't cover it.", "The values leave out spin–orbit coupling.", "The remaining notes are on the crystal's structure and ground state.", "Nearly all the compounds of Ra from which the hull is built are copies of like elements' compounds, so a missing competing phase is likelier than usual.", "The gap in r²SCAN is typically 20 to 30% too narrow, by our tests."], "caution": "Some of these results are doubtful; see the notes after them.", "values": {"sites": {"Ra": {"Vzz_1e21_V_per_m2": 36.4, "asymmetry": 0.05}, "Ca": {"Vzz_1e21_V_per_m2": -1.13, "asymmetry": 0.84, "isotope": "43Ca", "quadrupole_coupling_size_MHz": 1.11, "highest_NQR_line_MHz": 0.22}, "B": {"Vzz_1e21_V_per_m2": 2.65, "asymmetry": 0.02, "Vzz_axis": "at 89° to its shortest bond (to O)", "isotope": "11B", "quadrupole_coupling_size_MHz": 2.61, "highest_NQR_line_MHz": 1.3}, "O1": {"Vzz_1e21_V_per_m2": -6.14, "asymmetry": 0.58, "isotope": "17O", "quadrupole_coupling_size_MHz": 3.8, "highest_NQR_line_MHz": 1.08}, "O2": {"Vzz_1e21_V_per_m2": -5.94, "asymmetry": 0.7, "isotope": "17O", "quadrupole_coupling_size_MHz": 3.67, "highest_NQR_line_MHz": 1.02}}}, "structure": {"cell": {"a": 9.83, "b": 5.547, "c": 6.706, "beta": 119.14}, "sites": [["Ra", "4i", 0.2158, 0, 0.6815], ["Ca", "2a", 0, 0, 0], ["B", "4i", 0.4283, 0, 0.2401], ["O", "4i", 0.274, 0, 0.1908], ["O", "8j", -0.0047, 0.2838, 0.7415]], "relaxed_in": "r²SCAN", "starting_structure": "a guess, made by putting other elements into another crystal's structure, with its cell estimated from like compounds, by learned potentials and a fit to DFT's volumes"}, "ground_state": {"method": "r²SCAN", "program": "dft", "energy_above_hull_meV_per_atom": 0, "magnetic_order": "none"}, "notes_on_the_results": {"notes": ["By Löwdin's projections, B's p orbital along the axis of Vzz holds 0.56 electrons, and the two across it 0.65 each on average. These counts move charge from anions to cations, so they compare only between sites with like neighbours, and to about 0.03 electron. In our tests an imbalance of under 0.2 electron followed the gradient poorly.", "Where the asymmetry is near 1, Vzz's sign and axis say little."]}, "run_times": {"this_property": ["r²SCAN single point with electric field gradients (11 atoms, 240 k-points): 23 s on 4 vCPUs (Intel Xeon).", "r²SCAN single point (11 atoms, 240 k-points): 37 s on 4 vCPUs (Intel Xeon).", "Together these used 4.0 vCPU-minutes."]}}